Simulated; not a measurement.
{"material": "amorphous Ti₀.₉Ga₀.₁O₁.₉₅ on 4H-SiC", "family": "amorphous insulators on GaN and silicon carbide", "design": {"channel": "4H-SiC", "host": "Ti", "guest": "Ga", "share": 0.1, "nitrogen": 0}, "what": "one periodic stack of amorphous Ti₀.₉Ga₀.₁O₁.₉₅ and 4H-SiC(0001), with two interfaces", "formula": "Ga4Ti31C120H24O80Si120", "method": "Quenched from the melt with the learned potential PET-MAD, and partly relaxed in r²SCAN with the channel's inner planes held. The barriers use this stack's line-up, HSE06 edges for the channel, and dielectric-dependent PBE0 edges for the vibrating glass. The channel is two mirrored halves, whose backs are capped with hydrogen and face each other across a gap.", "check_against_measurements": {"summary": "Barriers for holes were compared with 18 photoemission values from three groups, mostly of simple oxides on GaN. A change of insulator within one group's values was 0.63 eV off, against 1.03 eV for predicting no change, but among the metal oxides alone it was hardly better than predicting no change. Barriers for electrons failed the same check (1.6 eV off, no better than no change), and oxynitrides, the interface's own dipole and the other properties are unchecked.", "properties": {"barrier for holes": {"bar": "missed, with an error in a change of 0.63 eV, where 0.5 was allowed and predicting no change gives 1.03", "least_change_taken_as_resolved": "0.65 eV"}}, "failed": {"barrier for electrons": "an error in a change of 1.63 eV, against a bar of 0.50 and 1.60 for predicting no change"}}, "known_limit": "Against 12 measured cases on GaN and SiC, ten of this method's conduction edges were within about 0.8 eV, as often high as low. MgO's was about 3 eV too low, and that of an oxide of Al and Ti 1.5 eV too high. So a change in the barrier for electrons between insulators was no better than predicting none.", "caveats": ["By our own rule, a cell is partly crystallised if its cations' strongest Bragg peak is over half a perfect crystal's. Glassy ones have 0.15 to 0.4 of it, and some lie between.", "The hybrid's gaps of these glasses can miss those of real films by about 2 eV either way. Silica's is 9.9 eV against a measured 8.9 (Afanas'ev and Stesmans, 2000), and MgO's barriers on GaN are 2.3 eV for holes and 0.1 for electrons, against a measured 1.2 and 2.8 (Supardan and colleagues, 2019)."], "quench_ps": 13.8, "partly_crystallised": false, "strongest_bragg_peak_of_the_cations": 0.233, "barriers_ev": {"electrons": -0.564, "holes": 2.199}, "r2scan_gap_at_one_k_point_ev": 1.534, "largest_force_left_ev_angstrom": 0.108, "structure_from_learned_potential": {"lattice_angstrom": [[9.228, 5.328, 0.0], [-9.228, 5.328, 0.0], [0.0, 0.0, 45.198]], "sites_fractional": [["Si", 0.9991, 0.5034, 0.6051], ["Si", 0.1678, 0.8352, 0.6051], ["Si", 0.0056, 0.0047, 0.6078], ["Si", 0.1677, 0.341, 0.6083], ["Si", 0.3368, 0.6704, 0.6057], ["Si", 0.3332, 0.1695, 0.6049], ["Si", 0.5005, 0.5041, 0.6067], ["Si", 0.6681, 0.8357, 0.607], ["Si", 0.5001, 0.0034, 0.6065], ["Si", 0.6623, 0.333, 0.6076], ["Si", 0.8364, 0.669, 0.6063], ["Si", 0.8326, 0.1687, 0.6076], ["C", 0.1684, 0.6691, 0.5918], ["C", 0.3338, 0.0017, 0.5917], ["C", 0.1673, 0.173, 0.5931], ["C", 0.3343, 0.5026, 0.5922], ["C", 0.5026, 0.8379, 0.5928], ["C", 0.4999, 0.3371, 0.5925], ["C", 0.669, 0.6695, 0.5929], ["C", 0.8361, 0.0026, 0.5941], ["C", 0.6669, 0.1689, 0.5928], ["C", 0.8303, 0.4992, 0.5927], ["C", 0.0014, 0.8367, 0.5922], ["C", 0.9991, 0.3351, 0.5931], ["Si", 0.1671, 0.6671, 0.5503], ["Si", 0.3334, 0.0, 0.5503], ["Si", 0.1665, 0.1681, 0.5511], ["Si", 0.3332, 0.4999, 0.5508], ["Si", 0.5005, 0.8342, 0.5508], ["Si", 0.5001, 0.3343, 0.5508], ["Si", 0.667, 0.6672, 0.551], ["Si", 0.834, 0.0004, 0.5514], ["Si", 0.6669, 0.1672, 0.551], ["Si", 0.8322, 0.4993, 0.5508], ["Si", 0.0001, 0.8341, 0.5507], ["Si", 0.9998, 0.3333, 0.5511], ["C", 0.1667, 0.5, 0.5368], ["C", 0.3333, 0.8333, 0.5368], ["C", 0.1667, 1.0, 0.5368], ["C", 0.3333, 0.3333, 0.5368], ["C", 0.5, 0.6667, 0.5368], ["C", 0.5, 0.1667, 0.5368], ["C", 0.6667, 0.5, 0.5368], ["C", 0.8333, 0.8333, 0.5368], ["C", 0.6667, 1.0, 0.5368], ["C", 0.8333, 0.3333, 0.5368], ["C", 0.0, 0.6667, 0.5368], ["C", 0.0, 0.1667, 0.5368], ["Si", 0.1667, 0.5, 0.4949], ["Si", 0.3333, 0.8333, 0.4949], ["Si", 0.1667, 1.0, 0.4949], ["Si", 0.3333, 0.3333, 0.4949], ["Si", 0.5, 0.6667, 0.4949], ["Si", 0.5, 0.1667, 0.4949], ["Si", 0.6667, 0.5, 0.4949], ["Si", 0.8333, 0.8333, 0.4949], ["Si", 0.6667, 1.0, 0.4949], ["Si", 0.8333, 0.3333, 0.4949], ["Si", 0.0, 0.6667, 0.4949], ["Si", 0.0, 0.1667, 0.4949], ["C", 0.1667, 0.6667, 0.4809], ["C", 0.3333, 0.0, 0.4809], ["C", 0.1667, 0.1667, 0.4809], ["C", 0.3333, 0.5, 0.4809], ["C", 0.5, 0.8333, 0.4809], ["C", 0.5, 0.3333, 0.4809], ["C", 0.6667, 0.6667, 0.4809], ["C", 0.8333, 0.0, 0.4809], ["C", 0.6667, 0.1667, 0.4809], ["C", 0.8333, 0.5, 0.4809], ["C", 0.0, 0.8333, 0.4809], ["C", 0.0, 0.3333, 0.4809], ["Si", 0.1667, 0.6667, 0.4392], ["Si", 0.3333, 0.0, 0.4392], ["Si", 0.1667, 0.1667, 0.4392], ["Si", 0.3333, 0.5, 0.4392], ["Si", 0.5, 0.8333, 0.4392], ["Si", 0.5, 0.3333, 0.4392], ["Si", 0.6667, 0.6667, 0.4392], ["Si", 0.8333, 0.0, 0.4392], ["Si", 0.6667, 0.1667, 0.4392], ["Si", 0.8333, 0.5, 0.4392], ["Si", 0.0, 0.8333, 0.4392], ["Si", 0.0, 0.3333, 0.4392], ["C", 1.0, 0.5, 0.4254], ["C", 0.1667, 0.8333, 0.4254], ["C", 0.0, 0.0, 0.4254], ["C", 0.1667, 0.3333, 0.4254], ["C", 0.3333, 0.6667, 0.4254], ["C", 0.3333, 0.1667, 0.4254], ["C", 0.5, 0.5, 0.4254], ["C", 0.6667, 0.8333, 0.4254], ["C", 0.5, 1.0, 0.4254], ["C", 0.6667, 0.3333, 0.4254], ["C", 0.8333, 0.6667, 0.4254], ["C", 0.8333, 0.1667, 0.4254], ["Si", 1.0, 0.5, 0.3835], ["Si", 0.1667, 0.8333, 0.3835], ["Si", 0.0, 0.0, 0.3835], ["Si", 0.1667, 0.3333, 0.3835], ["Si", 0.3333, 0.6667, 0.3835], ["Si", 0.3333, 0.1667, 0.3835], ["Si", 0.5, 0.5, 0.3835], ["Si", 0.6667, 0.8333, 0.3835], ["Si", 0.5, 1.0, 0.3835], ["Si", 0.6667, 0.3333, 0.3835], ["Si", 0.8333, 0.6667, 0.3835], ["Si", 0.8333, 0.1667, 0.3835], ["C", 0.1667, 0.6667, 0.3695], ["C", 0.3333, 0.0, 0.3695], ["C", 0.1667, 0.1667, 0.3695], ["C", 0.3333, 0.5, 0.3695], ["C", 0.5, 0.8333, 0.3695], ["C", 0.5, 0.3333, 0.3695], ["C", 0.6667, 0.6667, 0.3695], ["C", 0.8333, 0.0, 0.3695], ["C", 0.6667, 0.1667, 0.3695], ["C", 0.8333, 0.5, 0.3695], ["C", 0.0, 0.8333, 0.3695], ["C", 0.0, 0.3333, 0.3695], ["H", 0.1667, 0.6667, 0.3459], ["H", 0.3333, 0.0, 0.3459], ["H", 0.1667, 0.1667, 0.3459], ["H", 0.3333, 0.5, 0.3459], ["H", 0.5, 0.8333, 0.3459], ["H", 0.5, 0.3333, 0.3459], ["H", 0.6667, 0.6667, 0.3459], ["H", 0.8333, 0.0, 0.3459], ["H", 0.6667, 0.1667, 0.3459], ["H", 0.8333, 0.5, 0.3459], ["H", 0.0, 0.8333, 0.3459], ["H", 0.0, 0.3333, 0.3459], ["Si", 0.9954, 0.5017, 0.0001], ["Si", 0.1664, 0.8339, 0.9989], ["Si", 0.0024, 0.0064, 0.0001], ["Si", 0.1687, 0.3383, 0.0009], ["Si", 0.3303, 0.6684, 0.0007], ["Si", 0.333, 0.1725, 0.9994], ["Si", 0.4982, 0.5042, 0.9991], ["Si", 0.6669, 0.8376, 0.9999], ["Si", 0.4998, 0.0036, 0.0007], ["Si", 0.6653, 0.3385, 0.0002], ["Si", 0.8338, 0.6689, 0.0001], ["Si", 0.8338, 0.1711, 0.0005], ["C", 0.1641, 0.6676, 0.0141], ["C", 0.3324, 0.0038, 0.0129], ["C", 0.1677, 0.1709, 0.0146], ["C", 0.334, 0.5044, 0.0144], ["C", 0.4987, 0.8353, 0.0141], ["C", 0.4988, 0.3374, 0.0137], ["C", 0.6665, 0.6701, 0.013], ["C", 0.8343, 0.0035, 0.014], ["C", 0.6666, 0.1715, 0.0141], ["C", 0.8312, 0.5022, 0.0148], ["C", 0.0006, 0.8373, 0.013], ["C", 0.0004, 0.3367, 0.0136], ["Si", 0.1661, 0.6668, 0.0556], ["Si", 0.333, 0.0008, 0.0552], ["Si", 0.167, 0.1673, 0.0559], ["Si", 0.3337, 0.5007, 0.0558], ["Si", 0.4997, 0.8335, 0.0557], ["Si", 0.4997, 0.334, 0.0555], ["Si", 0.6665, 0.6671, 0.0553], ["Si", 0.8336, 0.0005, 0.0557], ["Si", 0.6667, 0.1677, 0.0557], ["Si", 0.8329, 0.5003, 0.0559], ["Si", 0.0002, 0.834, 0.0552], ["Si", 0.0, 0.3339, 0.0556], ["C", 0.1667, 0.5, 0.0695], ["C", 0.3333, 0.8333, 0.0695], ["C", 0.1667, 1.0, 0.0695], ["C", 0.3333, 0.3333, 0.0695], ["C", 0.5, 0.6667, 0.0695], ["C", 0.5, 0.1667, 0.0695], ["C", 0.6667, 0.5, 0.0695], ["C", 0.8333, 0.8333, 0.0695], ["C", 0.6667, 1.0, 0.0695], ["C", 0.8333, 0.3333, 0.0695], ["C", 0.0, 0.6667, 0.0695], ["C", 0.0, 0.1667, 0.0695], ["Si", 0.1667, 0.5, 0.1114], ["Si", 0.3333, 0.8333, 0.1114], ["Si", 0.1667, 1.0, 0.1114], ["Si", 0.3333, 0.3333, 0.1114], ["Si", 0.5, 0.6667, 0.1114], ["Si", 0.5, 0.1667, 0.1114], ["Si", 0.6667, 0.5, 0.1114], ["Si", 0.8333, 0.8333, 0.1114], ["Si", 0.6667, 1.0, 0.1114], ["Si", 0.8333, 0.3333, 0.1114], ["Si", 0.0, 0.6667, 0.1114], ["Si", 0.0, 0.1667, 0.1114], ["C", 0.1667, 0.6667, 0.1254], ["C", 0.3333, 0.0, 0.1254], ["C", 0.1667, 0.1667, 0.1254], ["C", 0.3333, 0.5, 0.1254], ["C", 0.5, 0.8333, 0.1254], ["C", 0.5, 0.3333, 0.1254], ["C", 0.6667, 0.6667, 0.1254], ["C", 0.8333, 0.0, 0.1254], ["C", 0.6667, 0.1667, 0.1254], ["C", 0.8333, 0.5, 0.1254], ["C", 0.0, 0.8333, 0.1254], ["C", 0.0, 0.3333, 0.1254], ["Si", 0.1667, 0.6667, 0.1671], ["Si", 0.3333, 0.0, 0.1671], ["Si", 0.1667, 0.1667, 0.1671], ["Si", 0.3333, 0.5, 0.1671], ["Si", 0.5, 0.8333, 0.1671], ["Si", 0.5, 0.3333, 0.1671], ["Si", 0.6667, 0.6667, 0.1671], ["Si", 0.8333, 0.0, 0.1671], ["Si", 0.6667, 0.1667, 0.1671], ["Si", 0.8333, 0.5, 0.1671], ["Si", 0.0, 0.8333, 0.1671], ["Si", 0.0, 0.3333, 0.1671], ["C", 1.0, 0.5, 0.1809], ["C", 0.1667, 0.8333, 0.1809], ["C", 0.0, 0.0, 0.1809], ["C", 0.1667, 0.3333, 0.1809], ["C", 0.3333, 0.6667, 0.1809], ["C", 0.3333, 0.1667, 0.1809], ["C", 0.5, 0.5, 0.1809], ["C", 0.6667, 0.8333, 0.1809], ["C", 0.5, 1.0, 0.1809], ["C", 0.6667, 0.3333, 0.1809], ["C", 0.8333, 0.6667, 0.1809], ["C", 0.8333, 0.1667, 0.1809], ["Si", 1.0, 0.5, 0.2228], ["Si", 0.1667, 0.8333, 0.2228], ["Si", 0.0, 0.0, 0.2228], ["Si", 0.1667, 0.3333, 0.2228], ["Si", 0.3333, 0.6667, 0.2228], ["Si", 0.3333, 0.1667, 0.2228], ["Si", 0.5, 0.5, 0.2228], ["Si", 0.6667, 0.8333, 0.2228], ["Si", 0.5, 1.0, 0.2228], ["Si", 0.6667, 0.3333, 0.2228], ["Si", 0.8333, 0.6667, 0.2228], ["Si", 0.8333, 0.1667, 0.2228], ["C", 0.1667, 0.6667, 0.2368], ["C", 0.3333, 0.0, 0.2368], ["C", 0.1667, 0.1667, 0.2368], ["C", 0.3333, 0.5, 0.2368], ["C", 0.5, 0.8333, 0.2368], ["C", 0.5, 0.3333, 0.2368], ["C", 0.6667, 0.6667, 0.2368], ["C", 0.8333, 0.0, 0.2368], ["C", 0.6667, 0.1667, 0.2368], ["C", 0.8333, 0.5, 0.2368], ["C", 0.0, 0.8333, 0.2368], ["C", 0.0, 0.3333, 0.2368], ["H", 0.1667, 0.6667, 0.2605], ["H", 0.3333, 0.0, 0.2605], ["H", 0.1667, 0.1667, 0.2605], ["H", 0.3333, 0.5, 0.2605], ["H", 0.5, 0.8333, 0.2605], ["H", 0.5, 0.3333, 0.2605], ["H", 0.6667, 0.6667, 0.2605], ["H", 0.8333, 0.0, 0.2605], ["H", 0.6667, 0.1667, 0.2605], ["H", 0.8333, 0.5, 0.2605], ["H", 0.0, 0.8333, 0.2605], ["H", 0.0, 0.3333, 0.2605], ["O", 0.6351, 0.314, 0.6435], ["O", 0.4573, 0.1754, 0.7544], ["Ti", 0.614, 0.625, 0.7879], ["O", 0.8364, 0.6579, 0.964], ["O", 0.9, 0.9724, 0.7517], ["Ti", 0.3332, 0.0243, 0.8945], ["O", 0.1794, 0.3408, 0.9646], ["Ti", 0.5516, 0.3318, 0.8171], ["O", 0.6727, 0.6661, 0.6955], ["O", 0.1924, 0.3953, 0.8105], ["O", 0.4129, 0.6549, 0.6951], ["O", 0.9613, 0.6408, 0.7982], ["O", 0.8533, 0.5441, 0.6969], ["O", 0.8234, 0.1645, 0.6438], ["Ti", 0.7005, 0.545, 0.7187], ["O", 0.7623, 0.2059, 0.8485], ["O", 0.6572, 0.8263, 0.6433], ["O", 0.3092, 0.7484, 0.7498], ["O", 0.1064, 0.0254, 0.7997], ["O", 0.7123, 0.8055, 0.8041], ["Ti", 0.1591, 0.7424, 0.7694], ["O", 0.4749, 0.7031, 0.9127], ["Ti", 0.6688, 0.0115, 0.9462], ["O", 0.6908, 0.0944, 0.7606], ["O", 0.8221, 0.1634, 0.9643], ["O", 0.0332, 0.5442, 0.7536], ["Ti", 0.8383, 0.5243, 0.9395], ["O", 0.7713, 0.3875, 0.7424], ["Ti", 0.8778, 0.6489, 0.8344], ["Ti", 0.5766, 0.8186, 0.8268], ["O", 0.5145, 0.0061, 0.9646], ["Ti", 0.1591, 0.182, 0.9419], ["O", 0.1872, 0.5465, 0.9151], ["O", 0.0736, 0.2386, 0.9118], ["O", 0.8571, 0.6687, 0.6422], ["Ti", 0.393, 0.3239, 0.7497], ["O", 0.9298, 0.3553, 0.8016], ["Ti", 0.083, 0.0108, 0.7615], ["O", 0.3598, 0.4829, 0.7474], ["O", 0.8735, 0.1059, 0.8105], ["O", 0.3317, 0.1902, 0.9629], ["Ti", 0.3024, 0.5343, 0.8398], ["Ti", 0.7382, 0.1542, 0.8082], ["O", 0.5563, 0.9765, 0.8145], ["O", 0.3417, 0.6688, 0.6417], ["O", 0.9419, 0.5588, 0.8588], ["Ti", 0.657, 0.2245, 0.8785], ["O", 0.2492, 0.8251, 0.8049], ["Ti", 0.4869, 0.1545, 0.6652], ["Ga", 0.1775, 0.5254, 0.6606], ["O", 0.4558, 0.6266, 0.8117], ["O", 0.351, 0.3756, 0.9183], ["Ti", 0.5502, 0.6716, 0.6678], ["O", 0.0022, 0.6313, 0.9152], ["Ti", 0.3708, 0.967, 0.8292], ["Ti", 0.988, 0.6681, 0.6686], ["O", 0.6697, 0.8563, 0.9639], ["Ti", 0.4015, 0.6574, 0.7349], ["O", 0.7313, 0.9831, 0.7045], ["Ti", 0.3461, 0.5457, 0.9332], ["Ti", 0.5137, 0.3551, 0.9349], ["Ti", 0.2033, 0.2656, 0.8844], ["O", 0.1695, 0.8259, 0.9635], ["Ti", 0.001, 0.4868, 0.8886], ["O", 0.116, 0.863, 0.7514], ["O", 0.0953, 0.4192, 0.8599], ["O", 0.4949, 0.0158, 0.6431], ["O", 0.3332, 0.1552, 0.6408], ["O", 0.4874, 0.5032, 0.9629], ["O", 0.9213, 0.2899, 0.7027], ["O", 0.6205, 0.168, 0.6978], ["O", 0.5252, 0.3838, 0.7175], ["O", 0.6835, 0.3075, 0.7962], ["Ga", 0.963, 0.4697, 0.7158], ["O", 0.4952, 0.1967, 0.9105], ["O", 0.1636, 0.8348, 0.6419], ["O", 0.6617, 0.3541, 0.9637], ["O", 0.583, 0.7664, 0.7524], ["O", 0.3154, 0.8598, 0.91], ["O", 0.9278, 0.8205, 0.8476], ["O", 0.1662, 0.3613, 0.6442], ["O", 0.3265, 0.067, 0.6899], ["O", 0.6422, 0.0215, 0.9073], ["O", 0.089, 0.1614, 0.8517], ["O", 0.5043, 0.5187, 0.643], ["O", 0.3183, 0.659, 0.9642], ["O", 0.481, 0.0272, 0.868], ["Ti", 0.7299, 0.9522, 0.7438], ["Ti", 0.8754, 0.461, 0.7801], ["O", 0.7202, 0.6075, 0.7573], ["O", 0.671, 0.4898, 0.9178], ["O", 0.8272, 0.3539, 0.9033], ["O", 0.0399, 0.8338, 0.6894], ["O", 0.1177, 0.594, 0.6914], ["Ti", 0.7798, 0.1474, 0.6832], ["Ga", 0.084, 0.9939, 0.839], ["Ga", 0.1861, 0.7077, 0.9364], ["O", 0.2138, 0.1095, 0.9037], ["O", 0.9765, 0.5002, 0.9644], ["O", 0.351, 0.4337, 0.8626], ["O", 0.6869, 0.5539, 0.82], ["O", 0.6463, 0.8587, 0.8637], ["O", 0.0115, 0.523, 0.6412], ["Ti", 0.1646, 0.9826, 0.6662], ["O", 0.3787, 0.7389, 0.8526], ["O", 0.2296, 0.9688, 0.857], ["O", 0.2097, 0.1841, 0.7448], ["O", 0.0231, 0.0333, 0.9639], ["Ti", 0.5003, 0.8472, 0.8869], ["Ti", 0.0273, 0.2816, 0.8278], ["Ti", 0.6164, 0.2002, 0.7399], ["O", 0.4106, 0.1401, 0.8162], ["O", 0.4719, 0.3999, 0.7882], ["O", 0.5993, 0.3272, 0.8573], ["O", 0.0324, 0.0118, 0.6436]]}, "structure_after_r2scan": {"lattice_angstrom": [[9.228, 5.328, 0.0], [-9.228, 5.328, 0.0], [0.0, 0.0, 45.198]], "sites_fractional": [["Si", 0.9997, 0.5013, 0.6058], ["Si", 0.1666, 0.8327, 0.605], ["Si", 0.0055, 0.0026, 0.6076], ["Si", 0.1667, 0.3392, 0.6083], ["Si", 0.3363, 0.6677, 0.6057], ["Si", 0.3329, 0.1669, 0.605], ["Si", 0.4992, 0.4993, 0.6049], ["Si", 0.6655, 0.8311, 0.607], ["Si", 0.4994, 0.0007, 0.6058], ["Si", 0.6625, 0.3301, 0.6074], ["Si", 0.8355, 0.6659, 0.6063], ["Si", 0.8326, 0.1662, 0.6061], ["C", 0.1686, 0.6673, 0.5922], ["C", 0.3327, 0.9993, 0.5917], ["C", 0.1675, 0.1715, 0.5932], ["C", 0.3335, 0.5007, 0.5919], ["C", 0.5015, 0.8352, 0.5927], ["C", 0.4997, 0.3333, 0.5922], ["C", 0.6684, 0.6666, 0.5927], ["C", 0.8347, 0.9986, 0.5941], ["C", 0.6664, 0.1665, 0.5925], ["C", 0.8307, 0.4971, 0.5929], ["C", 0.0005, 0.8342, 0.5923], ["C", 0.999, 0.3337, 0.5929], ["Si", 0.1672, 0.6668, 0.5505], ["Si", 0.333, 0.9995, 0.5503], ["Si", 0.1667, 0.168, 0.5511], ["Si", 0.3328, 0.4995, 0.5506], ["Si", 0.5003, 0.8337, 0.5507], ["Si", 0.5, 0.3334, 0.5505], ["Si", 0.6673, 0.6668, 0.5508], ["Si", 0.8336, 0.9993, 0.5513], ["Si", 0.6667, 0.1669, 0.5508], ["Si", 0.8323, 0.4987, 0.5509], ["Si", 0.9999, 0.8336, 0.5507], ["Si", 0.9998, 0.3333, 0.551], ["C", 0.1667, 0.5, 0.5368], ["C", 0.3333, 0.8333, 0.5368], ["C", 0.1667, 1.0, 0.5368], ["C", 0.3333, 0.3333, 0.5368], ["C", 0.5, 0.6667, 0.5368], ["C", 0.5, 0.1667, 0.5368], ["C", 0.6667, 0.5, 0.5368], ["C", 0.8333, 0.8333, 0.5368], ["C", 0.6667, 1.0, 0.5368], ["C", 0.8333, 0.3333, 0.5368], ["C", 0.0, 0.6667, 0.5368], ["C", 0.0, 0.1667, 0.5368], ["Si", 0.1667, 0.5, 0.4949], ["Si", 0.3333, 0.8333, 0.4949], ["Si", 0.1667, 1.0, 0.4949], ["Si", 0.3333, 0.3333, 0.4949], ["Si", 0.5, 0.6667, 0.4949], ["Si", 0.5, 0.1667, 0.4949], ["Si", 0.6667, 0.5, 0.4949], ["Si", 0.8333, 0.8333, 0.4949], ["Si", 0.6667, 1.0, 0.4949], ["Si", 0.8333, 0.3333, 0.4949], ["Si", 0.0, 0.6667, 0.4949], ["Si", 0.0, 0.1667, 0.4949], ["C", 0.1667, 0.6667, 0.4809], ["C", 0.3333, 0.0, 0.4809], ["C", 0.1667, 0.1667, 0.4809], ["C", 0.3333, 0.5, 0.4809], ["C", 0.5, 0.8333, 0.4809], ["C", 0.5, 0.3333, 0.4809], ["C", 0.6667, 0.6667, 0.4809], ["C", 0.8333, 0.0, 0.4809], ["C", 0.6667, 0.1667, 0.4809], ["C", 0.8333, 0.5, 0.4809], ["C", 0.0, 0.8333, 0.4809], ["C", 0.0, 0.3333, 0.4809], ["Si", 0.1667, 0.6667, 0.4392], ["Si", 0.3333, 0.0, 0.4392], ["Si", 0.1667, 0.1667, 0.4392], ["Si", 0.3333, 0.5, 0.4392], ["Si", 0.5, 0.8333, 0.4392], ["Si", 0.5, 0.3333, 0.4392], ["Si", 0.6667, 0.6667, 0.4392], ["Si", 0.8333, 0.0, 0.4392], ["Si", 0.6667, 0.1667, 0.4392], ["Si", 0.8333, 0.5, 0.4392], ["Si", 0.0, 0.8333, 0.4392], ["Si", 0.0, 0.3333, 0.4392], ["C", 1.0, 0.5, 0.4254], ["C", 0.1667, 0.8333, 0.4254], ["C", 0.0, 0.0, 0.4254], ["C", 0.1667, 0.3333, 0.4254], ["C", 0.3333, 0.6667, 0.4254], ["C", 0.3333, 0.1667, 0.4254], ["C", 0.5, 0.5, 0.4254], ["C", 0.6667, 0.8333, 0.4254], ["C", 0.5, 1.0, 0.4254], ["C", 0.6667, 0.3333, 0.4254], ["C", 0.8333, 0.6667, 0.4254], ["C", 0.8333, 0.1667, 0.4254], ["Si", 1.0, 0.5, 0.3835], ["Si", 0.1667, 0.8333, 0.3835], ["Si", 0.0, 0.0, 0.3835], ["Si", 0.1667, 0.3333, 0.3835], ["Si", 0.3333, 0.6667, 0.3835], ["Si", 0.3333, 0.1667, 0.3835], ["Si", 0.5, 0.5, 0.3835], ["Si", 0.6667, 0.8333, 0.3835], ["Si", 0.5, 1.0, 0.3835], ["Si", 0.6667, 0.3333, 0.3835], ["Si", 0.8333, 0.6667, 0.3835], ["Si", 0.8333, 0.1667, 0.3835], ["C", 0.1667, 0.6667, 0.3695], ["C", 0.3333, 0.0, 0.3695], ["C", 0.1667, 0.1667, 0.3695], ["C", 0.3333, 0.5, 0.3695], ["C", 0.5, 0.8333, 0.3695], ["C", 0.5, 0.3333, 0.3695], ["C", 0.6667, 0.6667, 0.3695], ["C", 0.8333, 0.0, 0.3695], ["C", 0.6667, 0.1667, 0.3695], ["C", 0.8333, 0.5, 0.3695], ["C", 0.0, 0.8333, 0.3695], ["C", 0.0, 0.3333, 0.3695], ["H", 0.1667, 0.6667, 0.3459], ["H", 0.3333, 0.0, 0.3459], ["H", 0.1667, 0.1667, 0.3459], ["H", 0.3333, 0.5, 0.3459], ["H", 0.5, 0.8333, 0.3459], ["H", 0.5, 0.3333, 0.3459], ["H", 0.6667, 0.6667, 0.3459], ["H", 0.8333, 0.0, 0.3459], ["H", 0.6667, 0.1667, 0.3459], ["H", 0.8333, 0.5, 0.3459], ["H", 0.0, 0.8333, 0.3459], ["H", 0.0, 0.3333, 0.3459], ["Si", 0.997, 0.4992, 0.0003], ["Si", 0.1658, 0.8285, 0.9985], ["Si", 0.0015, 0.0007, 0.0006], ["Si", 0.168, 0.3328, 0.0007], ["Si", 0.3292, 0.6626, 0.0005], ["Si", 0.334, 0.1671, 0.9999], ["Si", 0.4969, 0.5001, 0.9991], ["Si", 0.6665, 0.8338, 0.0002], ["Si", 0.4999, 0.9989, 0.0003], ["Si", 0.665, 0.3336, 0.0005], ["Si", 0.8329, 0.6657, 0.0], ["Si", 0.833, 0.1664, 0.0004], ["C", 0.1648, 0.6643, 0.0143], ["C", 0.3323, 0.9988, 0.0127], ["C", 0.1678, 0.1665, 0.0145], ["C", 0.3327, 0.4993, 0.0144], ["C", 0.4978, 0.8308, 0.0137], ["C", 0.4991, 0.3341, 0.0136], ["C", 0.6658, 0.6662, 0.0128], ["C", 0.834, 0.9998, 0.014], ["C", 0.6663, 0.1672, 0.014], ["C", 0.8313, 0.499, 0.0144], ["C", 0.0003, 0.8327, 0.013], ["C", 0.0001, 0.3329, 0.0132], ["Si", 0.1663, 0.6663, 0.0557], ["Si", 0.3329, 0.9996, 0.0552], ["Si", 0.1671, 0.1667, 0.0559], ["Si", 0.3333, 0.4998, 0.0558], ["Si", 0.4993, 0.8326, 0.0556], ["Si", 0.4997, 0.3335, 0.0555], ["Si", 0.6663, 0.6664, 0.0553], ["Si", 0.8335, 0.9999, 0.0557], ["Si", 0.6666, 0.1669, 0.0557], ["Si", 0.8329, 0.4998, 0.0559], ["Si", 0.0001, 0.8331, 0.0553], ["Si", 0.0, 0.3333, 0.0555], ["C", 0.1667, 0.5, 0.0695], ["C", 0.3333, 0.8333, 0.0695], ["C", 0.1667, 1.0, 0.0695], ["C", 0.3333, 0.3333, 0.0695], ["C", 0.5, 0.6667, 0.0695], ["C", 0.5, 0.1667, 0.0695], ["C", 0.6667, 0.5, 0.0695], ["C", 0.8333, 0.8333, 0.0695], ["C", 0.6667, 1.0, 0.0695], ["C", 0.8333, 0.3333, 0.0695], ["C", 0.0, 0.6667, 0.0695], ["C", 0.0, 0.1667, 0.0695], ["Si", 0.1667, 0.5, 0.1114], ["Si", 0.3333, 0.8333, 0.1114], ["Si", 0.1667, 1.0, 0.1114], ["Si", 0.3333, 0.3333, 0.1114], ["Si", 0.5, 0.6667, 0.1114], ["Si", 0.5, 0.1667, 0.1114], ["Si", 0.6667, 0.5, 0.1114], ["Si", 0.8333, 0.8333, 0.1114], ["Si", 0.6667, 1.0, 0.1114], ["Si", 0.8333, 0.3333, 0.1114], ["Si", 0.0, 0.6667, 0.1114], ["Si", 0.0, 0.1667, 0.1114], ["C", 0.1667, 0.6667, 0.1254], ["C", 0.3333, 0.0, 0.1254], ["C", 0.1667, 0.1667, 0.1254], ["C", 0.3333, 0.5, 0.1254], ["C", 0.5, 0.8333, 0.1254], ["C", 0.5, 0.3333, 0.1254], ["C", 0.6667, 0.6667, 0.1254], ["C", 0.8333, 0.0, 0.1254], ["C", 0.6667, 0.1667, 0.1254], ["C", 0.8333, 0.5, 0.1254], ["C", 0.0, 0.8333, 0.1254], ["C", 0.0, 0.3333, 0.1254], ["Si", 0.1667, 0.6667, 0.1671], ["Si", 0.3333, 0.0, 0.1671], ["Si", 0.1667, 0.1667, 0.1671], ["Si", 0.3333, 0.5, 0.1671], ["Si", 0.5, 0.8333, 0.1671], ["Si", 0.5, 0.3333, 0.1671], ["Si", 0.6667, 0.6667, 0.1671], ["Si", 0.8333, 0.0, 0.1671], ["Si", 0.6667, 0.1667, 0.1671], ["Si", 0.8333, 0.5, 0.1671], ["Si", 0.0, 0.8333, 0.1671], ["Si", 0.0, 0.3333, 0.1671], ["C", 1.0, 0.5, 0.1809], ["C", 0.1667, 0.8333, 0.1809], ["C", 0.0, 0.0, 0.1809], ["C", 0.1667, 0.3333, 0.1809], ["C", 0.3333, 0.6667, 0.1809], ["C", 0.3333, 0.1667, 0.1809], ["C", 0.5, 0.5, 0.1809], ["C", 0.6667, 0.8333, 0.1809], ["C", 0.5, 1.0, 0.1809], ["C", 0.6667, 0.3333, 0.1809], ["C", 0.8333, 0.6667, 0.1809], ["C", 0.8333, 0.1667, 0.1809], ["Si", 1.0, 0.5, 0.2228], ["Si", 0.1667, 0.8333, 0.2228], ["Si", 0.0, 0.0, 0.2228], ["Si", 0.1667, 0.3333, 0.2228], ["Si", 0.3333, 0.6667, 0.2228], ["Si", 0.3333, 0.1667, 0.2228], ["Si", 0.5, 0.5, 0.2228], ["Si", 0.6667, 0.8333, 0.2228], ["Si", 0.5, 1.0, 0.2228], ["Si", 0.6667, 0.3333, 0.2228], ["Si", 0.8333, 0.6667, 0.2228], ["Si", 0.8333, 0.1667, 0.2228], ["C", 0.1667, 0.6667, 0.2368], ["C", 0.3333, 0.0, 0.2368], ["C", 0.1667, 0.1667, 0.2368], ["C", 0.3333, 0.5, 0.2368], ["C", 0.5, 0.8333, 0.2368], ["C", 0.5, 0.3333, 0.2368], ["C", 0.6667, 0.6667, 0.2368], ["C", 0.8333, 0.0, 0.2368], ["C", 0.6667, 0.1667, 0.2368], ["C", 0.8333, 0.5, 0.2368], ["C", 0.0, 0.8333, 0.2368], ["C", 0.0, 0.3333, 0.2368], ["H", 0.1667, 0.6667, 0.2605], ["H", 0.3333, 0.0, 0.2605], ["H", 0.1667, 0.1667, 0.2605], ["H", 0.3333, 0.5, 0.2605], ["H", 0.5, 0.8333, 0.2605], ["H", 0.5, 0.3333, 0.2605], ["H", 0.6667, 0.6667, 0.2605], ["H", 0.8333, 0.0, 0.2605], ["H", 0.6667, 0.1667, 0.2605], ["H", 0.8333, 0.5, 0.2605], ["H", 0.0, 0.8333, 0.2605], ["H", 0.0, 0.3333, 0.2605], ["O", 0.6352, 0.3084, 0.6434], ["O", 0.4634, 0.1382, 0.7521], ["Ti", 0.5879, 0.5546, 0.7861], ["O", 0.8319, 0.654, 0.9635], ["O", 0.9106, 0.9221, 0.7515], ["Ti", 0.3299, 0.9864, 0.895], ["O", 0.1799, 0.3285, 0.9641], ["Ti", 0.5506, 0.2759, 0.8175], ["O", 0.6274, 0.6371, 0.6954], ["O", 0.1874, 0.3473, 0.8118], ["O", 0.3525, 0.5748, 0.6933], ["O", 0.9557, 0.5943, 0.7975], ["O", 0.8434, 0.538, 0.6976], ["O", 0.8245, 0.1592, 0.6423], ["Ti", 0.6791, 0.5246, 0.7155], ["O", 0.7654, 0.1562, 0.8471], ["O", 0.6439, 0.8092, 0.6433], ["O", 0.3077, 0.6869, 0.7524], ["O", 0.1169, 0.9889, 0.7989], ["O", 0.6887, 0.747, 0.7984], ["Ti", 0.161, 0.6978, 0.7701], ["O", 0.4693, 0.6682, 0.9123], ["Ti", 0.6701, 0.0032, 0.9459], ["O", 0.7118, 0.0695, 0.7592], ["O", 0.8217, 0.1562, 0.9639], ["O", 0.0311, 0.5071, 0.7531], ["Ti", 0.8298, 0.517, 0.9404], ["O", 0.774, 0.3508, 0.7418], ["Ti", 0.8691, 0.6016, 0.8332], ["Ti", 0.5715, 0.765, 0.825], ["O", 0.5173, 0.0007, 0.9641], ["Ti", 0.16, 0.1649, 0.9428], ["O", 0.1768, 0.5147, 0.916], ["O", 0.0719, 0.2061, 0.9114], ["O", 0.8536, 0.664, 0.6423], ["Ti", 0.4034, 0.2786, 0.7484], ["O", 0.9324, 0.3096, 0.8006], ["Ti", 0.096, 0.9738, 0.7606], ["O", 0.4293, 0.4845, 0.7519], ["O", 0.8739, 0.0579, 0.8093], ["O", 0.336, 0.1793, 0.9631], ["Ti", 0.2926, 0.4899, 0.841], ["Ti", 0.7362, 0.101, 0.8062], ["O", 0.5552, 0.9255, 0.8131], ["O", 0.3455, 0.6635, 0.6423], ["O", 0.9379, 0.5188, 0.8581], ["Ti", 0.6653, 0.1726, 0.878], ["O", 0.2416, 0.7678, 0.8066], ["Ti", 0.4891, 0.1478, 0.6649], ["Ga", 0.1814, 0.5204, 0.6642], ["O", 0.4427, 0.5729, 0.8126], ["O", 0.3488, 0.3466, 0.9188], ["Ti", 0.5168, 0.6482, 0.6645], ["O", 0.9879, 0.5996, 0.9142], ["Ti", 0.3662, 0.9115, 0.8305], ["Ti", 0.9882, 0.6681, 0.6683], ["O", 0.6691, 0.8504, 0.9638], ["Ti", 0.4109, 0.6238, 0.7321], ["O", 0.7947, 0.9964, 0.7017], ["Ti", 0.343, 0.518, 0.9352], ["Ti", 0.5087, 0.3183, 0.9331], ["Ti", 0.2011, 0.2256, 0.8843], ["O", 0.1662, 0.8133, 0.963], ["Ti", 0.9995, 0.4543, 0.8897], ["O", 0.1356, 0.8289, 0.7513], ["O", 0.0903, 0.3791, 0.8601], ["O", 0.4926, 0.0093, 0.6424], ["O", 0.3356, 0.1517, 0.6411], ["O", 0.4816, 0.4974, 0.9628], ["O", 0.9431, 0.3016, 0.6985], ["O", 0.6316, 0.1427, 0.6967], ["O", 0.5213, 0.345, 0.7138], ["O", 0.6843, 0.2587, 0.7956], ["Ga", 0.9576, 0.4654, 0.7146], ["O", 0.4954, 0.1638, 0.911], ["O", 0.1605, 0.8308, 0.6422], ["O", 0.6635, 0.3446, 0.9636], ["O", 0.5871, 0.78, 0.7391], ["O", 0.3015, 0.8247, 0.9114], ["O", 0.9224, 0.7782, 0.8438], ["O", 0.1653, 0.3604, 0.6441], ["O", 0.3302, 0.0563, 0.6896], ["O", 0.6464, 0.9945, 0.9058], ["O", 0.0866, 0.117, 0.8519], ["O", 0.498, 0.505, 0.6415], ["O", 0.3125, 0.6431, 0.9639], ["O", 0.477, 0.979, 0.8685], ["Ti", 0.7604, 0.9399, 0.7395], ["Ti", 0.8752, 0.4144, 0.7799], ["O", 0.7067, 0.567, 0.7553], ["O", 0.6671, 0.4624, 0.9165], ["O", 0.8283, 0.3071, 0.9012], ["O", 0.0372, 0.8338, 0.6893], ["O", 0.1099, 0.6025, 0.6914], ["Ti", 0.8025, 0.1474, 0.6815], ["Ga", 0.0833, 0.9518, 0.838], ["Ga", 0.1674, 0.6722, 0.9391], ["O", 0.2156, 0.0779, 0.9045], ["O", 0.9859, 0.504, 0.9642], ["O", 0.3471, 0.3895, 0.8625], ["O", 0.6777, 0.4994, 0.8187], ["O", 0.646, 0.8123, 0.8622], ["O", 0.0144, 0.5218, 0.6419], ["Ti", 0.1647, 0.981, 0.6662], ["O", 0.376, 0.7007, 0.8529], ["O", 0.2275, 0.9286, 0.8571], ["O", 0.2158, 0.1562, 0.7442], ["O", 0.0203, 0.0201, 0.9641], ["Ti", 0.5069, 0.8104, 0.8856], ["Ti", 0.0207, 0.2369, 0.8286], ["Ti", 0.6278, 0.165, 0.738], ["O", 0.4144, 0.0816, 0.8149], ["O", 0.4612, 0.3352, 0.789], ["O", 0.5981, 0.2724, 0.857], ["O", 0.0329, 0.009, 0.6434]]}, "definitions": "The barrier for holes is the channel's valence edge less the insulator's, and that for electrons is the insulator's conduction edge less the channel's. By our own rule, the glass's valence edge passes over one filled level for every 20 anions, which in oxides usually puts it 0.2 to 0.7 eV under the highest, and with nitrogen can put it further. Its conduction edge passes over up to as many empty levels that are spread over fewer than ten atoms.", "run_times": ["r²SCAN and HSE06 on the channel's crystal (8 atoms): 8 s on 16 vCPUs (Intel Xeon).", "melt, quench and vibrations of the glass with PET-MAD, 6 runs (106 atoms): 951 to 2,328 s each on 4 vCPUs (AMD EPYC, Intel Xeon).", "r²SCAN relaxation of the glass in the DFT code, 6 runs (106 atoms): 289 to 1,192 s each on 16 vCPUs (AMD EPYC, Intel Xeon).", "levels of the glass in the DFT code, once with HSE06 and twice with dielectric-dependent PBE0, 6 runs (106 atoms): 273 to 682 s each on 16 vCPUs (AMD EPYC, Intel Xeon).", "melt and quench of the insulator on the channel with PET-MAD, 10 runs (283 atoms): 1,093 to 3,606 s each on 16 vCPUs (AMD EPYC).", "r²SCAN relaxation of the stack in the DFT code, 10 runs (379 atoms): 223 to 860 s each on 16 vCPUs (Intel Xeon)."]}